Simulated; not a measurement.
{"formula": "CeCoIn5", "space_group": "P4/mmm", "property": "the elastic constants, and the bulk, shear and Young's moduli, in a hybrid", "method": {"name": "small strains in a hybrid, starting from the crystal as relaxed in PBE0", "program": "dft", "run_in": "PBE0", "in_general": "The crystal is strained slightly along each independent direction, in the hybrid that relaxed it and its own magnetic order. Each cell's atoms are relaxed on a coarse k-mesh, and r²SCAN's change of stress on a fine one corrects for that, except in a magnetic or correlated insulator, or where a strain nearly closes r²SCAN's gap. The moduli are Hill's means at 0 K. The DFT code relaxes the crystal and each strained cell's atoms, and gives the stresses. Our own scripts combine them and fit the constants."}, "caution": "Some of these results are doubtful; see the notes after them.", "values": {"bulk_modulus_in_GPa": null, "shear_modulus_in_GPa": null, "Young's_modulus_in_GPa": null}, "structure": {"cell": {"a": 4.698, "c": 7.542}, "sites": [["Ce", "1a", 0, 0, 0], ["Co", "1b", 0, 0, 0.5], ["In", "1c", 0.5, 0.5, 0], ["In", "4i", 0, 0.5, 0.3048]], "relaxed_in": "PBE0", "starting_structure": "a measured one from the Crystallography Open Database"}, "notes_on_the_results": {"notes": ["There are no reliable elastic constants in PBE0. A strained cell lies 7.8 meV per atom lower than it would if its stress were linear in the strain, so the stresses give no reliable elastic constants. That can happen where a strain lets an open shell's orbitals or spins settle into another state, or where the crystal is near an instability.", "A linear fit to the stresses all the same gives, in GPa, C₁₁ = 105, C₁₂ = 17.1, C₁₃ = 36.6, C₃₃ = 121, C₄₄ = 6.9, C₆₆ = 42.3 (atoms relaxed under strains of about 2%, x along a and y in the plane of a and b). Hill's mean of those gives a bulk modulus of 56.1 GPa and a shear modulus of 20.5 GPa. These numbers may be far off, and don't count as results."]}, "run_times": {"this_calculation": ["r²SCAN relaxation in a fixed cell for the elastic constants, 5 runs (14 atoms, 648 k-points, spin-polarised): from 6.8 min (4 steps) to 16 min (6 steps) on 16 vCPUs, summing to 64 min.", "PBE0 relaxation in a fixed cell for the elastic constants, 5 runs (14 atoms, 3×3×3 k-mesh, spin-polarised): from 6.6 min (3 steps) to 68 min (6 steps) on 16 vCPUs, summing to 2.6 h.", "r²SCAN single point for the elastic constants, 9 runs (14 atoms, spin-polarised): from 33 s to 1.7 min (both of those: 3×3×3 k-mesh) on 4 vCPUs (AMD EPYC), summing to 7.8 min.", "r²SCAN single point for the elastic constants, 5 runs (14 atoms, 648 k-points, spin-polarised): 78 s to 7.3 min each on 16 vCPUs, summing to 19 min.", "r²SCAN single point for the elastic constants, with its SCF unconverged (14 atoms, 648 k-points, spin-polarised): 23 min on 16 vCPUs (Intel Xeon).", "PBE0 single point for the elastic constants, 4 runs (14 atoms, 32 k-points, spin-polarised): 12 to 23 min each on 16 vCPUs, summing to 69 min.", "Together these used 88 vCPU-hours."]}}